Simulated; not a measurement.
{"formula": "Sr3Pt7Cu2", "space_group": "R-3m", "property": "optical response and colour of a metal", "method": {"name": "r²SCAN", "program": "dft", "known_error": "In our tests on 21 metals, its reflectance near 633 nm missed the measured one by 4 percentage points in the median, but by 19 to 28 in copper, TiN and AuAl₂, and in an earlier test by 38 in VN."}, "notes": ["The spectrum is that of independent particles, without local fields or spin–orbit coupling. The free electrons' damping isn't calculated, but taken as 0.1 eV. The transitions between bands are smeared by 0.1 eV, and their lifetimes, which would smooth peaks and dips, are left out.", "A reflectance is a flat surface's at normal incidence, and the colour is that of its mirror reflection in daylight. They and ε are means over polarisations. The film is free-standing and has that mean ε, and the sunlight is AM1.5G. The sphere is far smaller than the wavelength, and a value for a range is a mean over photon energy.", "The lowest plasmon is taken as the first energy at which ε₁ rises through zero with an ε₂ under 2, or under 5 if that zero is sharp. The strongest peak of energy loss can lie far higher. Over 8 eV ε₁ often grazes zero, so the plasmon can be many eV wide, and another zero could have counted. Its energy hasn't been tested against measurement."], "structure": {"cell": {"a": 5.479, "c": 25.862}, "sites": [["Sr", "3a", 0, 0, 0], ["Sr", "6c", 0, 0, 0.141], ["Pt", "3b", 0, 0, 0.5], ["Pt", "18h", 0.166, 0.834, 0.254], ["Cu", "6c", 0, 0, 0.333]], "relaxed_in": "r²SCAN", "starting_structure": "a calculated one from the Alexandria database"}, "values": {"unscreened_plasma_energy_of_free_electrons_eV": 3.22, "least_unscreened_plasma_energy_over_polarisations_eV": 2.4, "polarisation_of_plasmon_and_onset": "across c", "lowest_plasmon_eV": 21.52, "interband_onset_eV": null, "reflectance_percent": {"450 nm": 54, "550 nm": 61, "633 nm": 62, "650 nm": 63}, "permittivity_at_633_nm": {"ε1": -6.4, "ε2": 23}, "interband_ε2": {"0.5 eV": 43, "0.75 eV": 29, "1 eV": 26, "1.25 eV": 32, "1.5 eV": 41, "2 eV": 23, "3 eV": 11, "5 eV": 5.4}, "plasmonic_quality_−ε1/ε2_at_633_nm": 0.28, "colour_CIELAB": {"L*": 82, "a*": 0, "b*": 6, "C*": 6}, "sunlight_absorbed_by_an_opaque_piece_percent": 40, "daylight_through_a_10_nm_film_percent": 23, "width_of_hyperbolic_range_eV": 0.0, "absorption_of_a_small_sphere_in_water_um2_per_um3": {"400 to 700 nm": 18, "700 to 1350 nm": 3.7}, "mean_interband_ε2_from_800_to_2500_nm": 32}, "ground_state": {"method": "r²SCAN", "program": "dft", "energy_above_hull_meV_per_atom": 2, "magnetic_order": "none"}, "notes_on_the_results": {"notes": ["The free electrons' plasma energy is 3.22 eV (3.6 across c and 2.4 along c). The plasmon is given for light polarised across c, where the crystal conducts best. That polarisation's ε₁ first rises through zero at 0.82 eV, but with an ε₂ of 23 that is too damped to count as a plasmon. The lowest zero that is sharp, or has little loss, is the plasmon at 21.52 eV.", "Up to 8 eV, the mean ε₂ of the transitions between bands has a local peak of 41 at 1.5 eV. For light polarised across c, the ε₂ of the transitions between bands is already over 1 at 0.3 eV, the lowest energy that is looked at, so no onset is given. A clear window, in which it stays under 1 just above the plasmon, is looked for only where the plasmon lies under 5 eV.", "At 633 nm, depending on the polarisation, it reflects 61% across c and 64% along c, a contrast of 3 points.", "The absorption of a small sphere of it in water has no strong, clear peak between 0.5 and 5 eV, but rises to 77 μm² per μm³ by 5 eV. The sphere's plasmon needs ε₁ near −3.5 and a small ε₂.", "From 6.64 eV to 7.16 eV, ε₁ is negative for one polarisation and positive for another, and that is the widest of several such stretches. But to count as hyperbolic it has to be larger in size than ε₂ in both, and no such range is 0.05 eV wide. Within that stretch it comes nearest at 6.94 eV, where ε is 0.51 + 3.9i across c and −0.46 + 3.5i along c."]}, "run_times": {"this_property": ["r²SCAN single point with independent-particle optics (12 atoms, 256 k-points, 214 bands, k·p interpolation between the k-points): 2.7 min on 4 vCPUs (AMD EPYC)."]}}